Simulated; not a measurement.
{"formula": "LaIrZnAl", "space_group": "R3m", "property": "relaxed structure and formation energy", "method": {"name": "r²SCAN", "program": "dft", "known_error": "On alloys and other crystals with few anions or none in our tests, it missed measured formation enthalpies by 0.05 eV per atom and volumes by 1.5% on average. Its competing phases and elements may have used any of our builds. Put on one zero, their energies agreed within 0.13 meV per atom in nine of ten, but about one magnetic run in fifty ended in another state."}, "notes": ["A learned potential took the relaxation's first steps, and DFT finished it. No distortion of lower symmetry was looked for, except any that an order of spins or orbitals brings, so the crystal may be unstable against one.", "The values with spin–orbit coupling rest on a further run, with no atom moved and the spins started along c. All the others leave it out.", "The hull is built from a list of measured and predicted phases of these elements, in the same method. Most of those were relaxed by a learned potential and then loosely by DFT, which in a few left the potential's cell as it was.", "In our tests the cohesive energies of 22 transition metals missed by 0.4 eV per atom on average, and a compound carries its elements' errors in proportion.", "The states at the Fermi level are averaged over about 0.1 eV.", "The formation energy is relative to double hcp La, fcc Ir, hcp Zn and fcc Al.", "Our list of phases has no other structure of this formula, so none was compared."], "caution": "Some of these results are doubtful; see the notes after them.", "structure": {"cell": {"a": 4.363, "c": 15.419}, "sites": [["La", "3a", 0, 0, 0], ["Ir", "3a", 0, 0, 0.1941], ["Zn", "3a", 0, 0, 0.8009], ["Al", "3a", 0, 0, 0.5251]], "relaxed_in": "r²SCAN", "before_relaxation": {"source": "a calculated one from the Alexandria database", "space_group": "R3m", "cell": {"a": 4.396, "c": 15.328}, "sites": [["La", "3a", 0, 0, 0], ["Ir", "3a", 0, 0, 0.1955], ["Zn", "3a", 0, 0, 0.798], ["Al", "3a", 0, 0, 0.5267]]}}, "values": {"formation_energy_eV_per_atom": -0.686, "energy_above_hull_meV_per_atom": 68, "cohesive_energy_eV_per_atom": 4.72, "band_gap_eV": 0.0, "states_at_fermi_level_per_eV_per_atom": 0.48, "unenhanced_sommerfeld_coefficient_mJ_per_K2_per_mol_of_atoms": 1.14, "density_g_per_cm3": 8.3, "volume_Å3_per_atom": 21.19, "magnetic_order": "ferromagnetic", "kind_of_order_is_decided_in_this_method": false, "net_moment_μB_per_formula_unit": 0.22, "formation_energy_with_spin_orbit_eV_per_atom": -0.68, "band_gap_with_spin_orbit_eV": 0.0, "states_at_fermi_level_with_spin_orbit_per_eV_per_atom": 0.52, "dimensions_of_bonding": 3, "is_polar": true, "nearest_neighbours_Å": {"Ir–Al": 2.52, "Zn–Al": 2.67, "La–Ir": 2.99}, "neighbours": {"La": "4 Ir (1 at 2.99 and 3 at 3.31 Å), 4 Zn (1 at 3.07 and 3 at 3.26 Å) and 3 Al at 3.33 Å", "Ir": "3 Al at 2.52 Å, 3 Zn at 2.68 Å and 4 La (1 at 2.99 and 3 at 3.31 Å)", "Zn": "3 Al at 2.67 Å, 3 Ir at 2.68 Å and 4 La (1 at 3.07 and 3 at 3.26 Å)", "Al": "3 Ir at 2.52 Å, 3 Zn at 2.67 Å and 3 La at 3.33 Å"}, "lowest_mixture_of_other_formulas": [{"formula": "LaIr2Al2", "space_group": "P4/nmm", "share_of_atoms": 0.625, "formation_energy_eV_per_atom": -0.966, "structure_is_from": "OQMD"}, {"formula": "LaZn2", "space_group": "Imma", "share_of_atoms": 0.375, "formation_energy_eV_per_atom": -0.4, "structure_is_from": "the Materials Project"}], "energy_above_that_mixture_meV_per_atom": 68}, "notes_on_the_results": {"notes": ["The magnetic order is undecided, since the lowest states are too close to rank with confidence. DFT often gives a metal weak moments that the real one lacks, so this one's may not be real."]}, "run_times": {"relaxation_and_ground_state": ["The learned potential PET-MAD, first guess at the structure, which DFT may not use (4 atoms): 13 s on 4 vCPUs (Intel Xeon).", "r²SCAN single point, 6 runs: from 6 s (4 atoms, 448 k-points, light settings) to 22 s (8 atoms, 256 k-points, spin-polarised, light settings) on 4 vCPUs (AMD EPYC), summing to 71 s.", "r²SCAN single point, 2 runs (8 atoms, spin-polarised, light settings): 11 s (224 k-points) and 43 s (256 k-points) on 16 vCPUs.", "r²SCAN relaxation, 3 runs (4 atoms): from 17 s (675 k-points, spin-polarised, 6 steps) to 40 s (2,560 k-points, spin-polarised, 5 steps) on 16 vCPUs, summing to 79 s.", "r²SCAN single point with band energies (4 atoms, 2,560 k-points, bands at 264 k-points, spin-polarised): 19 s on 16 vCPUs (AMD EPYC).", "r²SCAN single point with density of states (4 atoms, 2,000 k-points, spin-polarised): 32 s on 16 vCPUs (Intel Xeon).", "r²SCAN+SOC single point with density of states (4 atoms, 2,000 k-points): 49 s on 16 vCPUs (AMD EPYC).", "Together these used 68 vCPU-minutes."]}}